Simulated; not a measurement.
{"formula": "C16H30N2NiO10", "space_group": "P-1", "property": "magnetic ground state among collinear orders", "method": {"name": "r²SCAN+rVV10", "program": "dft", "known_error": "On insulators without a U in our tests, it told rightly whether a magnet has a net moment or is an antiferromagnet in 124 of 135, missed measured ordered moments by 0.4 μB on average, and gave an order to 9 of 22 that really have none. Its competing phases and elements may have used any of our builds. Put on one zero, their energies agreed within 0.13 meV per atom in nine of ten, but about one magnetic run in fifty ended in another state."}, "notes": ["The moments are spins alone, and a site's is that within a sphere whose radius is about 0.4 of its atom's shortest bond.", "Without a U, the gap in r²SCAN+rVV10 of a compound with moments on an open d shell can be several times too narrow."], "caution": "Some of these results are doubtful; see the notes after them.", "structure": {"cell": {"a": 7.325, "b": 8.119, "c": 8.976, "alpha": 100.46, "beta": 113.4, "gamma": 95.77}, "sites": [["N", "2i", 0.2327, 0.9062, 0.165], ["H", "2i", 0.0732, 0.1243, 0.634], ["H", "2i", 0.1003, 0.2631, 0.8217], ["H", "2i", 0.1125, 0.6453, 0.0816], ["H", "2i", 0.1284, 0.9139, 0.7586], ["H", "2i", 0.1569, 0.3238, 0.2023], ["H", "2i", 0.2093, 0.7286, 0.9538], ["H", "2i", 0.2667, 0.8255, 0.3876], ["H", "2i", 0.2443, 0.0404, 0.3934], ["H", "2i", 0.4119, 0.2501, 0.3762], ["H", "2i", 0.3934, 0.6065, 0.3454], ["H", "2i", 0.4081, 0.5355, 0.0844], ["H", "2i", 0.4475, 0.0052, 0.0924], ["H", "2i", 0.4429, 0.2581, 0.8533], ["H", "2i", 0.5081, 0.2955, 0.2332], ["H", "2i", 0.4508, 0.9933, 0.6928], ["Ni", "1a", 0, 0, 0], ["C", "2i", 0.0377, 0.1338, 0.7421], ["C", "2i", 0.0655, 0.6281, 0.5542], ["C", "2i", 0.0716, 0.4971, 0.4209], ["C", "2i", 0.1889, 0.9106, 0.314], ["C", "2i", 0.2384, 0.7319, 0.0841], ["C", "2i", 0.3928, 0.2114, 0.247], ["C", "2i", 0.4184, 0.0279, 0.2038], ["C", "2i", 0.435, 0.6661, 0.1599], ["O", "2i", 0.1348, 0.0201, 0.8399], ["O", "2i", 0.1453, 0.7817, 0.6185], ["O", "2i", 0.1562, 0.4932, 0.3235], ["O", "2i", 0.1944, 0.2302, 0.1372], ["O", "2i", 0.5047, 0.6692, 0.332]], "relaxed_in": "r²SCAN+rVV10", "starting_structure": "a measured one from the Crystallography Open Database"}, "values": {"magnetic_order": "ferromagnetic", "kind_of_order_is_decided_in_this_method": false, "net_moment_μB_per_formula_unit": 2.0, "magnetisation_T": 0.049, "site_moments_μB": {"N": 0.05, "Ni": 1.63}}, "ground_state": {"method": "r²SCAN+rVV10", "program": "dft", "energy_above_hull_meV_per_atom": 196}, "notes_on_the_results": {"notes": ["Its volume ends 7% smaller than in the measured structure from which it began. The calculation leaves out thermal and zero-point expansion.", "The magnetic order is undecided, since the lowest states are too close to rank with confidence. One of them has opposed spins and no net moment, and the values are for another. The spins lie 7.3 Å or more apart and hardly couple, so they would be paramagnetic at all but the lowest temperatures.", "This is the lowest state found from 13 collinear starts. With the full k-points, and relaxed only where that promised a gain, the best other state, in which the share of Ni–Ni pairs that are opposed is all at 7.33 Å, all at 8.12 Å and none at 8.98 Å, lies within 0.1 meV per Ni of it.", "Removing the spin costs 1.8 eV with no atom moved, so that wasn't relaxed."]}}